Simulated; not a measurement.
{"formula": "Sr3PtBi2", "space_group": "Pnma", "property": "band gap", "method": {"name": "HSE06, without phonons or spin–orbit coupling, but for the values that name the coupling", "program": "dft", "known_error": "In our tests on nine compounds of Pd, Pt or Ir without moments, none an oxide, fluoride or chloride, HSE06 missed the measured gap by 0.3 eV on average, either way."}, "notes": ["HSE06's band edges were sought on its k-mesh, at points where the ground state's bands lie at or near their edges, and where its own levels pointed to a narrower gap. So a place that symmetry doesn't fix is usually taken from those bands, and is only rough.", "The change that spin–orbit coupling makes to the gap is from HSE06 made self-consistent with it.", "Coordinates of k are in the reciprocal axes of the conventional cell."], "caution": "Some of these results are doubtful; see the notes after them.", "values": {"band_gap_eV": 0.21, "gap_type": "indirect, but nearly direct", "valence_top_at": "near k = (0, 0, 0.33)", "conduction_bottom_at": "Γ", "least_direct_gap_eV": 0.22, "least_direct_gap_at": "near k = (0, 0, 0.1)", "band_gap_with_spin_orbit_eV": 0.13, "gap_type_with_spin_orbit": "direct, or nearly so", "least_direct_gap_with_spin_orbit_eV": 0.13}, "structure": {"cell": {"a": 13.061, "b": 4.783, "c": 12.593}, "sites": [["Sr", "4c", 0.0556, 0.25, 0.1243], ["Sr", "4c", 0.2313, 0.25, 0.8002], ["Sr", "4c", 0.3856, 0.25, 0.0475], ["Pt", "4c", 0.1222, 0.25, 0.3664], ["Bi", "4c", 0.3019, 0.25, 0.4971], ["Bi", "4c", 0.4905, 0.25, 0.8051]], "relaxed_in": "r²SCAN+rVV10", "starting_structure": "a calculated one from the Alexandria database"}, "ground_state": {"method": "r²SCAN+rVV10", "program": "dft", "energy_above_hull_meV_per_atom": 40, "band_gap_eV": 0.0, "band_gap_with_spin_orbit_eV": 0.0, "magnetic_order": "none"}, "notes_on_the_results": {"notes": ["At their nearest, the two edges' k-points lie 0.17 Å⁻¹ apart.", "In so narrow a gap the coupling may have inverted the bands, which this calculation doesn't check.", "The remaining notes are on the crystal's structure and ground state.", "The ground state's bands, in r²SCAN+rVV10, touch or overlap only slightly, and that functional can close a real gap."]}, "run_times": {"this_property": ["HSE06 single point with band energies, 5 runs (24 atoms, 12 k-points): from 35 s (bands at 4 k-points) to 2.0 min (bands at 8 k-points) on 32 vCPUs (Intel Xeon), summing to 6.5 min.", "HSE06 single point with band energies, 3 runs (24 atoms, 6 k-points): from 55 s (bands at 4 k-points) to 88 s (bands at 10 k-points) on 16 vCPUs (Intel Xeon), summing to 3.4 min.", "HSE06+SOC single point with band energies, 4 runs (24 atoms, 12 k-points): from 7.2 min (bands at 3 k-points) to 11 min (bands at 4 k-points) on 32 vCPUs (Intel Xeon), summing to 38 min.", "Together these used 25 vCPU-hours."]}}